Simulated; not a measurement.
{"formula": "AgGaSeS", "space_group": "Cc", "property": "piezoelectric response", "method": {"name": "r²SCAN, from the Berry phases and stresses of strained cells, the Born charges and the vibrations at Γ, at 0 K", "program": "dft", "known_error": "In our tests of r²SCAN on three crystals like wurtzite, d₃₃ was 2 to 20% from the measured one, and a soft crystal's coefficients, or those whose electrons' and atoms' parts largely cancel, can be much further off."}, "notes": ["The coefficients are the independent ones of one domain, in Voigt's notation, with x along a and y in the plane of a and b. e is for a held strain, and d for a free crystal.", "The remaining notes are on the crystal's structure and ground state.", "r²SCAN puts Cu's and Ag's filled d levels too high, so such a compound's gap is typically 0.6 to 1.1 eV too narrow, and can close."], "values": {"largest_longitudinal_e_C_per_m2": 0.29, "largest_longitudinal_d_pC_per_N": 6.7, "largest_shear_d_pC_per_N": 16.8, "size_of_hydrostatic_d_pC_per_N": 1.3, "largest_longitudinal_g_mV_m_per_N": 72.5, "largest_thickness_coupling_k2_percent": 1.0, "largest_shear_thickness_coupling_k2_percent": 4.3, "largest_clamped_film_e31f_C_per_m2": 0.38, "largest_harvesting_figure_GPa": 1.7, "e_C_per_m2": {"e11": -0.07, "e12": 0.01, "e13": -0.01, "e15": -0.27, "e24": 0.32, "e26": 0.07, "e31": 0.01, "e32": 0.06, "e33": 0.04, "e35": 0.08}, "d_pC_per_N": {"d11": -1.9, "d12": 1.1, "d13": -0.2, "d15": -11.9, "d24": 14.9, "d26": 7.7, "d31": -0.1, "d32": 0.3, "d33": 0.7, "d35": 3.5}, "elastic_constants_GPa": {"C11": 93.8, "C12": 39.7, "C13": 51.4, "C22": 97.5, "C23": 54.7, "C33": 70.5, "C44": 23.0, "C55": 23.5, "C66": 14.0, "C15": -6.1, "C25": 1.0, "C35": -3.7, "C46": -2.3}}, "structure": {"cell": {"a": 8.315, "b": 8.338, "c": 6.71, "beta": 127.41}, "sites": [["Ag", "4a", 0, 0.1449, 0], ["Ga", "4a", 0.0147, 0.3787, 0.5024], ["Se", "4a", 0.1504, 0.1361, 0.746], ["S", "4a", 0.1206, 0.3995, 0.2571]], "relaxed_in": "r²SCAN", "starting_structure": "a calculated one from the Materials Project"}, "ground_state": {"method": "r²SCAN", "program": "dft", "energy_above_hull_meV_per_atom": 3, "magnetic_order": "none"}, "notes_on_the_results": {"notes": ["The longitudinal e is largest in size along (x, y, z) = (0.10, 0.80, 0.59), at +0.29 C/m². Of that, −0.68 comes from the electrons with the atoms held, and +0.97 from the atoms' shifts.", "A plate's most nearly longitudinal thickness vibration has a coupling k² of up to 1.0%, with the plate's normal along (x, y, z) = (0.13, 0.78, 0.61). Along it, the static permittivity with the cell held is 10.0, and the stiffness against stretching is 94 GPa. A shear thickness vibration's k² is up to 4.3%, with the normal along b. Its motion is along (x, y, z) = (−0.19, 0.00, 0.98), with an e of 0.30 C/m² in size and a stiffness at zero field of 23.5 GPa. The static permittivity along that normal is 10.0.", "In a film that its substrate holds in the plane, the transverse coefficient e₃₁,f, which is the charge on its faces for a stretch in the plane, is up to 0.38 C/m² in size, with the film's normal along (x, y, z) = (−0.72, 0.00, 0.70). With that normal, e₃₁,f is +0.38 C/m² for a stretch along (x, y, z) = (0.70, 0.00, 0.72), against +0.15 for one across that. Of the +0.38, −0.48 comes from the electrons with the atoms held, and +0.86 from the atoms' shifts. The harvesting figure e₃₁,f²/ε is up to 1.7 GPa, with the normal along (x, y, z) = (−0.72, 0.00, 0.70), where the film's relative permittivity is 9.6.", "In size, the largest longitudinal d is 6.7 pC/N, along (x, y, z) = (0.20, 0.81, 0.54). The largest voltage coefficient g of a plate with electrodes on its faces, which is d over the free crystal's permittivity, both along its normal, is 72.5 mV m/N, along (x, y, z) = (0.20, 0.81, 0.55). The largest shear coefficient of any cut is 16.8 pC/N in size, with the field along b, and the shear in a plane that contains the field. The hydrostatic coefficient, which is the polarisation that an equal pressure on all sides gives, is 1.3 pC/N in size."]}, "run_times": {"this_property": ["r²SCAN DFPT Γ-point phonons, permittivity and Born charges with their ground state (8 atoms, 120 k-points, 420-point k-mesh for the density and further k-points of its own for the field's response): 7 s on one H100 GPU.", "r²SCAN single point with Berry-phase polarisation, 9 runs (8 atoms, 180 k-points): 24 to 68 s each on 4 vCPUs, summing to 7.2 min.", "Together these used 29 vCPU-minutes and 7 s of an H100."]}}